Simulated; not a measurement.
{"formula": "NbMn2Ga5", "space_group": "I4/mmm", "property": "optical response and colour of a metal", "method": {"name": "r²SCAN", "program": "dft", "known_error": "In our tests on 21 metals, its reflectance near 633 nm missed the measured one by 4 percentage points in the median, but by 19 to 28 in copper, TiN and AuAl₂, and in an earlier test by 38 in VN."}, "notes": ["The spectrum is that of independent particles, without local fields or spin–orbit coupling. The free electrons' damping isn't calculated, but taken as 0.1 eV. The transitions between bands are smeared by 0.1 eV, and their lifetimes, which would smooth peaks and dips, are left out.", "A reflectance is a flat surface's at normal incidence, and the colour is that of its mirror reflection in daylight. They and ε are means over polarisations. The film is free-standing and has that mean ε, and the sunlight is AM1.5G. The sphere is far smaller than the wavelength, and a value for a range is a mean over photon energy.", "These are the figures of the magnetic order that is given, and can change much with that order. The plasma energy and colour can be far off if the moments are false.", "The lowest plasmon is taken as the first energy at which ε₁ rises through zero with an ε₂ under 2, or under 5 if that zero is sharp. The strongest peak of energy loss can lie far higher. Over 8 eV ε₁ often grazes zero, so the plasmon can be many eV wide, and another zero could have counted. Its energy hasn't been tested against measurement.", "The remaining notes are on the crystal's structure and ground state.", "r²SCAN can give a metal moments that are too large, or that the real one lacks, and can choose the wrong order."], "values": {"unscreened_plasma_energy_of_free_electrons_eV": 3.52, "least_unscreened_plasma_energy_over_polarisations_eV": 3.1, "polarisation_of_plasmon_and_onset": "across c", "lowest_plasmon_eV": 15.69, "interband_onset_eV": null, "reflectance_percent": {"450 nm": 52, "550 nm": 53, "633 nm": 55, "650 nm": 56}, "permittivity_at_633_nm": {"ε1": 4.3, "ε2": 26}, "interband_ε2": {"0.5 eV": 36, "0.75 eV": 32, "1 eV": 27, "1.25 eV": 25, "1.5 eV": 27, "2 eV": 24, "3 eV": 18, "5 eV": 15}, "colour_CIELAB": {"L*": 78, "a*": 1, "b*": 1, "C*": 1}, "sunlight_absorbed_by_an_opaque_piece_percent": 45, "daylight_through_a_10_nm_film_percent": 19, "width_of_hyperbolic_range_eV": 0.0, "absorption_of_a_small_sphere_in_water_um2_per_um3": {"400 to 700 nm": 11, "700 to 1350 nm": 4.0}, "mean_interband_ε2_from_800_to_2500_nm": 29}, "structure": {"cell": {"a": 3.861, "c": 15.778}, "sites": [["Nb", "2a", 0, 0, 0], ["Mn", "4e", 0, 0, 0.2453], ["Ga", "2b", 0, 0, 0.5], ["Ga", "8g", 0, 0.5, 0.1358]], "relaxed_in": "r²SCAN", "starting_structure": "a calculated one from the Alexandria database"}, "ground_state": {"method": "r²SCAN", "program": "dft", "energy_above_hull_meV_per_atom": 57, "magnetic_order": "ferromagnetic"}, "notes_on_the_results": {"notes": ["The free electrons' plasma energy is 3.52 eV (3.7 across c and 3.1 along c). The plasmon is given for light polarised across c, where the crystal conducts best. That polarisation's ε₁ first rises through zero at 0.80 eV, but with an ε₂ of 30 that is too damped to count as a plasmon. The lowest zero that is sharp, or has little loss, is the plasmon at 15.69 eV.", "Up to 8 eV, the mean ε₂ of the transitions between bands has a local peak of 31 at 1.7 eV. For light polarised across c, the ε₂ of the transitions between bands is already over 1 at 0.3 eV, the lowest energy that is looked at, so no onset is given. A clear window, in which it stays under 1 just above the plasmon, is looked for only where the plasmon lies under 5 eV.", "At 633 nm, depending on the polarisation, it reflects 52% across c and 61% along c, a contrast of 9 points.", "The absorption of a small sphere of it in water has no strong, clear peak between 0.5 and 5 eV, but rises to 34 μm² per μm³ by 5 eV. The sphere's plasmon needs ε₁ near −3.5 and a small ε₂.", "From 2.33 eV to 3.77 eV, ε₁ is negative for one polarisation and positive for another, and that is the widest of several such stretches. But to count as hyperbolic it has to be larger in size than ε₂ in both, and no such range is 0.05 eV wide. Within that stretch it comes nearest at 2.60 eV, where ε is 5.6 + 21i across c and −2.7 + 22i along c."]}, "run_times": {"this_property": ["r²SCAN single point with independent-particle optics (8 atoms, 784 k-points, 392-point k-mesh for the optics, 110 bands, k·p interpolation between the k-points, spin-polarised): 62 s on 4 vCPUs (AMD EPYC)."]}}